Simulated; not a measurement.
{"step": "Ir(MeCp)(cod)* → Ir(MeCp)* + cod*", "covered_by": "O*, 12 in the cell, or 7.4 a nm²", "abbreviations": {"MeCp": "methylcyclopentadienyl, C6H7", "cod": "1,5-cyclooctadiene, C8H12"}, "face": "Ir(111)", "about": "Part of a network of reactions for the thermal atomic layer deposition of Ir on itself. The slab was cut from the crystal at rev-vdW-DF2's lattice (a = 3.859 Å), and is 11.1 Å thick, with its lowest 67% of atoms held. In rev-vdW-DF2's tests of this slab with Cl, CO and an adatom, a finer k-mesh than the energies' moved an energy of adsorption by up to 0.02 eV (1.0%), a wider cell (where the site was the same) by 0.05 eV (2.3%), and more held layers by 0.06 eV (2.9%), where the percentages are of those energies' mean size.", "method": "Plane-wave PAW DFT in our DFT code. rev-vdW-DF2 made the structures and vibrations, from starts that learned potentials proposed, and r²SCAN+rVV10, optB88-vdW and RPBE are single points on those structures. optB88-vdW is close kin to rev-vdW-DF2, so their agreement shows little. RPBE has no dispersion, so it binds large fragments too weakly, to the slab and to each other. A star marks what is adsorbed. Energies are electronic, with no zero-point energy unless they say so. PET-MAD ran with D3 dispersion. The slab is Ir150, with its lowest 100 atoms held, in a cell of 1.61 nm² by 32.5 Å, with a dipole correction. Its k-mesh is 2×2 shifted for structures and 3×3 shifted for energies, which are extrapolated from a Gaussian smearing of 0.2 eV. Each energy had a search for lower electronic states. rev-vdW-DF2's also tested for a magnet, and the other methods have spin only where it found one. In a bond or a structure the slab's atoms are marked (s) and the layer's (l), and z is from the slab's highest atom under the layer alone. Atoms count as bonded within 1.22 times the sum of their covalent radii plus 0.1 Å, and hollows of different stacking aren't told apart. Wavenumbers are with the slab held still, so by the reduced mass the stretch of a bond to one of its atoms is too low, by up to about half where that atom is much the lighter. The layer is held still too, so the stretch of a heavy atom's bond to one of its light atoms can be several times too low. The layer's copies are spectators, and whatever the equation names is added to them. Every structure has that same count, which stay whole on the slab but are arranged anew, and its energy is taken against the layer alone, as its own search arranged it, which needn't be the lowest way. What is added can squeeze the spectators into the rest of a small cell, which can cost more than on a wide face at this coverage. Only a metal atom that is added, bare or in a complex, may bond to spectators, and not if one of its ligands is their like. Any other bond to one counts as another species, and so as another step. Whether such a layer would form, or last at a process's temperature, isn't tested here. Each reactant and product is at its lowest found, in a cell of its own with the whole layer. But Ir(MeCp)(cod)* was sought by landing the free molecule, so a lower form may lie behind a barrier. A path may pass through such a form, and the values still count from the given one.", "the_layer_alone_in_rev-vdW-DF2": {"copies_by_their_bonds": {"O to 3 Ir": 12}}, "search": "The learned potential PET-MAD began 32 scans, tried tops in 80 further arrangements of the spectators, and refined the lowest. DFT tried 2 of its lowest paths, and a lower one may exist. Moves between sites, of the spectators too, are taken to be faster than the step.", "known_errors": ["Against 15 barriers of small molecules on Ru, Rh, Ir and NiAl, derived from measurements (three are those of functionals that match molecular beams, one of them RPBE), the mean absolute error was 0.41 eV (46% of the mean size) in rev-vdW-DF2, 0.50 (55%) in r²SCAN+rVV10, 0.35 (39%) in optB88-vdW and 0.16 (18%) in RPBE. On average rev-vdW-DF2 put the 7 from the gas 0.56 eV (77%) too low, the 5 splittings on the surface 0.29 eV (31%) too low and the 3 recombinations 0.28 eV (22%) too high. In rev-vdW-DF2, 29 differences between them of over 0.2 eV (0.87 on average) were 58% off, and 86% had the right sign. So rev-vdW-DF2 missed our pass mark (0.2 eV and 25%, with differences under 50% off and 85% right in sign). RPBE met it. Trends between faces are barely tested. No measured case had a halogen, a precursor or a large ligand, or was on Mo or a silicide.", "In all 26 whole reactions that were checked against tabulated enthalpies (of metal halides, carbonyls and RuO₄), all four methods put the way from the gaseous precursor to the film too far uphill, by a mean 1.6 to 1.9 eV a molecule (47% to 57% of the mean size). Their spread doesn't show this error, and how it's shared among the steps is unknown.", "That check is of clean faces. Among spectators only two values were checked, water's binding among O on Ru and CO's barrier to burning among O on Rh (with 0.44 of a layer, against the measured 0.5), and the mean absolute error was 0.18 eV (20% of the mean size) in rev-vdW-DF2, 0.33 (37%) in r²SCAN+rVV10, 0.18 (21%) in optB88-vdW and 0.27 (30%) in RPBE. These are too few for a pass.", "A lower arrangement may exist. A fragment that is no step's reactant has seldom had such a start.", "Of 161 random states and tops on covered faces, a search twice as long from another seed found one lower by over 0.1 eV for 29 (18%), by 1.12 eV at most, and only a higher one for 25. It found one for 1 of the 2 that had none.", "In 14 random cases with no spin in the narrower cells, VASP's r²SCAN+rVV10 gave the saddles' heights over their two ends within 0.008 eV of this program's on average (1.0% of their mean size), and 0.04 eV at worst."], "outcome": "The top is a saddle that was converged on DFT's forces, with a negative curvature along its mode. DFT relaxations from its two sides gave the structures before and after it. Those could stop at 0.05 eV/Å, so either may be a shelf and no true minimum. It's the highest point of a path of several stages, not all of which DFT followed. The reactants are still whole on both sides of this saddle, so it only changes how they're bound. A further search went on from there towards the products, and its top lies 0.81 eV lower in rev-vdW-DF2.", "top_above_the_reactants_eV": {"covered": {"rev-vdW-DF2": 1.85, "r²SCAN+rVV10": 1.89, "optB88-vdW": 1.77, "RPBE": 2.08, "range": "0.31 eV, 16% of their mean size (0.12 eV without RPBE)"}, "clean": {"rev-vdW-DF2": 1.68, "r²SCAN+rVV10": 1.67, "optB88-vdW": 1.69, "RPBE": 2.18}}, "top_above_the_free_molecule_eV": {"covered": {"rev-vdW-DF2": 0.59, "r²SCAN+rVV10": 0.39, "optB88-vdW": 0.25, "RPBE": 2.27, "range": "2.02 eV, 231% of their mean size (0.34 eV without RPBE)", "signs": "agree"}, "clean": {"rev-vdW-DF2": 0.39, "r²SCAN+rVV10": 0.03, "optB88-vdW": 0.32, "RPBE": 2.62}}, "rise_of_the_top_from_the_clean_face_eV": {"rev-vdW-DF2": 0.2, "r²SCAN+rVV10": 0.36, "optB88-vdW": -0.07, "RPBE": -0.35, "range": "0.71 eV, 290% of their mean size (0.43 eV without RPBE)", "signs": "differ"}, "rates": {"about": "By transition-state theory, at kT/h over the highest in free energy of the top and the two sides, with no tunnelling, diffusion or count of equivalent paths. Where two fragments meet, a constant is per site, and is to be multiplied by both coverages. The adsorbate's atoms vibrate harmonically on a rigid slab, with imaginary modes and those under 50 cm⁻¹ raised to that, which understates the entropy of what is loosely bound. They leave out the layer's own vibrations and the entropy of its arrangements. The products apart have no energy here, so no rise to them is counted.", "°C": [200, 300, 400], "forward": {"rev-vdW-DF2_zero_point_change_to_the_top_eV": -0.09, "rev-vdW-DF2_prefactor_over_the_top_at_300_°C_per_s": "2.9e+13", "log10_rate_constant_per_s": {"rev-vdW-DF2": [-5.4, -2.0, 0.3], "r²SCAN+rVV10": [-5.8, -2.4, 0.1], "optB88-vdW": [-4.5, -1.3, 1.0], "RPBE": [-7.8, -4.0, -1.4], "range": [3.3, 2.7, 2.4], "range_without_RPBE": [1.3, 1.1, 0.9]}}, "from_the_gas": {"about": "Of an ideal gas that is trapped at every collision, and then either leaves or takes this step, on 15 sites a nm². It assumes a free way to where the path begins, which may be a ready hole in the layer, so the real chance may be orders of magnitude lower.", "collisions_per_site_and_s_at_10_Pa": [4100.0, 3800.0, 3500.0], "log10_chance_per_collision_if_the_way_in_is_free": {"rev-vdW-DF2": [-10.2, -9.0, -8.1], "r²SCAN+rVV10": [-8.1, -7.2, -6.6], "optB88-vdW": [-6.6, -6.0, -5.6], "RPBE": [-28.2, -23.8, -20.8], "range": [21.6, 17.8, 15.2], "range_without_RPBE": [3.6, 3.0, 2.5]}}}, "in_rev-vdW-DF2": {"apart": {"Ir(MeCp)(cod)*": "no bond to the slab"}, "along_the_path": {"before": {"eV_against_the_top_on_the_structures_mesh": -1.91, "parting_Ir1–C17_Å": 2.18, "bonded": "no bond to the slab"}, "top": {"eV_against_the_top_on_the_structures_mesh": 0.0, "parting_Ir1–C17_Å": 2.14, "bonded": "no bond to the slab"}, "after": {"eV_against_the_top_on_the_structures_mesh": -1.69, "parting_Ir1–C17_Å": 2.19, "bonded": "Ir to 1 Ir; Ir to a spectator's O"}}, "at_the_top": {"bonds_to_the_slab_Å": "none, and the nearest contact is 2.06 Å", "own_bonds_Å": {"Ir1–C6": 2.21, "C2–C6": 1.49, "Ir1–C7": 2.11, "C6–C7": 1.46, "Ir1–C9": 2.22, "C7–C9": 1.44, "Ir1–C11": 2.18, "C9–C11": 1.43, "Ir1–C13": 2.21, "C6–C13": 1.42, "C11–C13": 1.45, "Ir1–C15": 2.15, "C15–H16": 1.15, "Ir1–C17": 2.14, "C15–C17": 1.43, "C17–C19": 1.51, "C19–C22": 1.54, "C22–C25": 1.5, "C25–C27": 1.35, "C27–C29": 1.5, "C15–C32": 1.51, "C29–C32": 1.55}, "bader_charge_e": 0.69, "bader_charges_e": {"Ir1": 0.49, "C2": 0.05, "C6": -0.04, "C7": -0.08, "C9": -0.08, "C11": -0.07, "C13": -0.07, "C15": -0.17, "C17": -0.17, "C19": 0.06, "C22": 0.05, "C25": -0.04, "C27": -0.04, "C29": 0.05, "C32": 0.05}, "work_function_eV": {"the_layer_alone": 6.26, "with_it": 4.46}, "wavenumbers_cm-1": "142i 26 29 36 47 56 62 70 82 103 121 152 163 179 197 262 277 305 313 335 351 374 406 445 461 470 529 559 604 619 661 704 721 742 768 771 802 814 842 842 871 882 889 911 913 952 957 962 975 991 1000 1011 1025 1050 1053 1069 1122 1154 1171 1179 1200 1211 1213 1250 1269 1289 1297 1317 1323 1335 1350 1355 1372 1387 1398 1416 1422 1430 1432 1436 1462 1465 1617 2349 2871 2908 2923 2936 2956 2958 2959 2961 2993 2998 3011 3025 3031 3042 3121 3124 3129 3160", "to_the_nearest_spectators_Å": ["H18–O(l) 2.44", "H12–O(l) 2.48", "H3–O(l) 2.51"], "structure_Å": "Ir1 0.00 0.00 4.02; C2 2.99 1.35 4.53; H3 3.05 1.74 3.50; H4 2.60 2.14 5.18; H5 4.01 1.11 4.86; C6 2.14 0.13 4.59; C7 1.27 -0.28 5.69; H8 1.14 0.28 6.61; C9 0.71 -1.58 5.41; H10 0.06 -2.16 6.06; C11 1.08 -1.89 4.07; H12 0.76 -2.75 3.48; C13 1.99 -0.86 3.58; H14 2.44 -0.85 2.60; C15 -0.70 1.71 2.93; H16 -0.20 1.48 1.91; C17 -1.80 0.88 3.29; H18 -1.96 0.03 2.59; C19 -3.04 1.25 4.07; H20 -3.34 2.28 3.80; H21 -3.87 0.61 3.74; C22 -2.89 1.09 5.60; H23 -3.05 0.03 5.86; H24 -3.72 1.64 6.10; C25 -1.58 1.51 6.20; H26 -1.25 0.91 7.05; C27 -0.79 2.54 5.83; H28 0.14 2.69 6.38; C29 -1.06 3.52 4.73; H30 -0.65 4.50 5.00; H31 -2.14 3.66 4.58; C32 -0.41 3.12 3.38; H33 -0.76 3.83 2.62; H34 0.69 3.25 3.43; O(l) -3.26 -1.54 1.25; O(l) 0.95 -3.84 1.26; O(l) 3.65 0.92 1.20"}}, "notes": ["Ir(MeCp)(cod)* is bound differently on the clean face (C to 1 Ir), so the two faces' values are of unlike states.", "On the clean face, the reactants are still whole on both sides of the saddle, so it only changes how they're bound.", "In RPBE the reactant lies above the free molecule at this structure, so barriers and rates from that state mean little there."], "doubts": ["Some of these results are doubtful; see the notes after them."], "notes_on_the_results": {"doubts": ["Ir(MeCp)(cod)* has no bond to the surface, but a Bader charge of +0.51 e in rev-vdW-DF2. The energy of such a transfer of charge depends on the cell's area, and these functionals tend to overstate it."]}, "run_times": ["a search for a fragment's layers with the learned potential PET-MAD (179 atoms): 2,130 s on 16 vCPUs (AMD EPYC).", "anneals by molecular dynamics, and relaxations with a learned potential, and not DFT (162 atoms): 146 s on one shared H100.", "relaxations with a learned potential, and not DFT (162 atoms): 1 s on one shared H100.", "rev-vdW-DF2 relaxation of a slab in our DFT code, 4 runs (162 atoms): 179 to 242 s each on 16 vCPUs (AMD EPYC).", "a run of our DFT code that needed more memory, 3 runs (162 to 196 atoms): 199 to 442 s each on 16 vCPUs (AMD EPYC, Intel Xeon).", "rev-vdW-DF2 single point on a slab in our DFT code, with a search for lower electronic states, 3 runs (162 to 196 atoms): 723 to 1,403 s each on 32 vCPUs (AMD EPYC, Intel Xeon).", "a search for a fragment's poses with the learned potential PET-MAD (184 atoms): 1,918 s on 16 vCPUs (AMD EPYC).", "a search for a step's saddles with the learned potential PET-MAD, 3 runs (184 to 196 atoms): 5,032 to 13,640 s each on 16 vCPUs (AMD EPYC, Intel Xeon).", "a search for a fragment's poses among spectators with the learned potential PET-MAD (196 atoms): 1,057 s on 16 vCPUs (AMD EPYC).", "rev-vdW-DF2 search for a saddle and its ends in our DFT code, with the learned potential PET-MAD choosing the steps, 2 runs (196 atoms): 3,226 to 10,335 s each on 16 vCPUs (AMD EPYC).", "r²SCAN+rVV10 single point on a slab in our DFT code, with a search for lower electronic states, 2 runs (162 to 196 atoms): 813 to 968 s each on 16 vCPUs (AMD EPYC).", "optB88-vdW single point on a slab in our DFT code, with a search for lower electronic states, 2 runs (162 to 196 atoms): 267 to 397 s each on 16 vCPUs (AMD EPYC, Intel Xeon).", "RPBE single point on a slab in our DFT code, with a search for lower electronic states, 2 runs (162 to 196 atoms): 201 to 603 s each on 16 vCPUs (AMD EPYC, Intel Xeon).", "rev-vdW-DF2 single point on a slab in our DFT code, with a search for lower electronic states (162 atoms): 91 s on 16 vCPUs (AMD EPYC).", "rev-vdW-DF2 force constants of an adsorbate by finite differences in our DFT code, 6 runs (196 atoms): 2,581 to 4,504 s each on 16 vCPUs (AMD EPYC, Intel Xeon)."]}